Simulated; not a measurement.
{"formula": "MnAl2O4", "space_group": "Fd-3m", "property": "the elastic constants, and the bulk, shear and Young's moduli, in HSE06+D3", "method": {"name": "small strains in HSE06, starting from the crystal as relaxed in HSE06+D3", "program": "dft", "run_in": "HSE06+D3", "as_run": ["The DFT code strained the relaxed crystal in HSE06+D3. Its stresses aren't corrected for its coarse k-mesh, since r²SCAN may not hold this insulator's state."], "in_general": "The crystal is relaxed in HSE06, with D3 dispersion if its ground state is in HSE06+D3 or has layers, chains or molecules, and strained slightly along each independent direction, in its magnetic order. Each cell's atoms are relaxed on a coarse k-mesh, and r²SCAN's change of stress on a fine one corrects for that, except in magnetic, correlated or nearly gapless insulators. The moduli are Hill's means at 0 K. The DFT code relaxes the crystal and each strained cell's atoms, and gives the stresses. Our own scripts combine them and fit the constants."}, "notes": ["The DFT code strained the relaxed crystal in HSE06+D3. Its stresses aren't corrected for its coarse k-mesh, since r²SCAN may not hold this insulator's state."], "caution": "Some of these results are doubtful; see the notes after them.", "values": {"bulk_modulus_in_HSE06+D3_in_GPa": 211, "shear_modulus_in_HSE06+D3_in_GPa": 84, "Young's_modulus_in_HSE06+D3_in_GPa": 223}, "structure": {"origin_choice": 2, "cell": {"a": 8.128}, "sites": [["Mn", "8a", 0.125, 0.125, 0.125], ["Al", "16d", 0.5, 0.5, 0.5], ["O", "32e", 0.2662, 0.2662, 0.2662]], "relaxed_in": "HSE06+D3", "starting_structure": "a calculated one from the Materials Project"}, "notes_on_the_results": {"notes": ["Elastic constants in GPa (atoms relaxed under strains of about 1%): C₁₁ = 284, C₁₂ = 174, C₄₄ = 113.", "A polycrystal, by Hill's mean: bulk modulus 211 GPa, shear modulus 84.4 GPa, Young's modulus 223 GPa, Poisson's ratio 0.32."], "on_the_method": {"caveats": ["D3's coefficients change steeply with this crystal's size, which may have given it a false cell, energy, modulus or magnetic order."]}}, "run_times": {"this_calculation": ["HSE06+D3 relaxation in a fixed cell for the elastic constants, 3 runs (14 atoms, 3×3×3 k-mesh, spin-polarised): from 26 s (3 steps) to 41 s (4 steps) on 16 vCPUs, summing to 98 s."]}}